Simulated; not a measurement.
{"formula": "Sr5Cr5O14", "space_group": "R-3m", "property": "magnetic ground state among collinear orders", "method": {"name": "r²SCAN+U (U = 1 eV on Cr)", "program": "dft", "known_error": "On oxides and halides with a U in our tests, it told rightly whether a magnet has a net moment or is an antiferromagnet in 158 of 184, missed measured ordered moments by 0.3 μB on average, and gave an order to 10 of 11 that really have none. Its competing phases and elements may have used one too. Put on one zero, their energies agreed within 0.13 meV per atom in nine of ten, but about one magnetic run in fifty ended in another state."}, "notes": ["The moments are spins alone, and a site's is that within a sphere whose radius is about 0.4 of its atom's shortest bond.", "A label such as Cr1 counts that element's sites, in the structure's order.", "The polarisation is averaged over about 0.1 eV."], "caution": "Some of these results are doubtful; see the notes after them.", "values": {"magnetic_order": "ferrimagnetic", "kind_of_order_is_decided_in_this_method": false, "net_moment_μB_per_formula_unit": 0.0, "site_moments_μB": {"Cr1": 2.22, "Cr2": -2.3, "Cr3": 1.21, "O3": -0.03}, "spin_polarisation_at_fermi_level_percent": 99, "whole_band_gap_of_the_insulating_spin_eV": 2.46, "list_of_orders": [{"order": "the ground state's order (spins opposed in all of the Cr2–Cr3 pairs at 3.76 Å, all of the Cr1–Cr2 pairs at 3.90 Å and none of the Cr3–Cr3 pairs at 4.37 Å)", "energy_meV_per_magnetic_atom": -65}, {"order": "spins opposed in all of the Cr2–Cr3 pairs at 3.76 Å, all of the Cr1–Cr2 pairs at 3.90 Å and all of the Cr3–Cr3 pairs at 4.37 Å", "energy_meV_per_magnetic_atom": -64}, {"order": "spins opposed in half of the Cr2–Cr3 pairs at 3.76 Å, all of the Cr1–Cr2 pairs at 3.90 Å and all of the Cr3–Cr3 pairs at 4.37 Å", "energy_meV_per_magnetic_atom": -51}, {"order": "parallel spins", "energy_meV_per_magnetic_atom": 0}]}, "structure": {"cell": {"a": 5.503, "c": 34.543}, "sites": [["Sr", "3a", 0, 0, 0], ["Sr", "6c", 0, 0, 0.1929], ["Sr", "6c", 0, 0, 0.4098], ["Cr", "3b", 0, 0, 0.5], ["Cr", "6c", 0, 0, 0.1015], ["Cr", "6c", 0, 0, 0.2901], ["O", "6c", 0, 0, 0.3389], ["O", "18h", 0.1643, 0.8357, 0.9369], ["O", "18h", 0.1663, 0.8337, 0.133]], "relaxed_in": "r²SCAN+U (U = 1 eV on Cr)", "starting_structure": "a calculated one from the Materials Cloud three-dimensional crystals database, as copied in the data set Massive Atomic Diversity"}, "ground_state": {"method": "r²SCAN+U", "program": "dft", "energy_above_hull_meV_per_atom": 19}, "notes_on_the_results": {"notes": ["Another order lies about as low in the rougher runs, and the net moment is small, so the kind of order isn't decided.", "By their coarse meshes of k-points, the list's energies can be several meV off.", "Spins are opposed in all of the Cr2–Cr3 pairs at 3.76 Å and in all of the Cr1–Cr2 pairs at 3.89 Å. The pairs that O bridges at over 140° are Cr–O–Cr at 3.76 Å (163°) and 3.89 Å (178°), all opposed.", "This is the lowest state found from 32 collinear starts. The list's distances and energies, per Cr, are from rougher runs with fewer k-points, on the structure relaxed from parallel spins. With the two compared states relaxed and with the full k-points, this state lies 68 meV per Cr below parallel spins. The list leaves out further states, from −48 up.", "The electrons with a U may settle in several states, and this is the lowest that a search found in this cell.", "The ground state's Fermi level lies about 0.1 eV below a gap of about 1.8 eV, with 1 hole between them for every 24 atoms. A functional without exact exchange, or a high symmetry, can spread out a carrier that the real crystal traps. It is a half-metal, with its gap in the spin of the negative moments.", "The crystal comes out as a metal with its U, which suits insulators: a U favours moments, and an order of charges or orbitals that would open a gap can be missed."]}}